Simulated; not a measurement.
{"material": "Ca₀.₅Pb₀.₅Sn₀.₇₅Ge₀.₂₅O₃/LaAlO₃ on NdGaO₃(001)", "family": "junctions of perovskite oxides", "design": {"substrate": "NdGaO3", "face": "001", "first": "Ca0.5Pb0.5Sn0.75Ge0.25O3", "second": "LaAlO3"}, "junction": "Ca₀.₅Pb₀.₅Sn₀.₇₅Ge₀.₂₅O₃/LaAlO₃ on NdGaO₃(001)", "structure": "perovskite", "substrate": "NdGaO₃", "face": "(001)", "method": {"program": "dft", "version": "0.2.0 for most permittivities and relaxations of superlattices", "settings": "PAW at 520 eV. Each layer is relaxed in r²SCAN as a strained bulk crystal. Its band edges are those of a dielectric-dependent hybrid, which is PBE0 with its share of exact exchange set once to the inverse of the layer's electronic permittivity in r²SCAN. r²SCAN adds the shifts from a finer k-mesh and from spin–orbit coupling. The potentials at the atoms of an r²SCAN superlattice line up the two layers, whose middles are held while the interfaces relax, and the barriers are the mean of its two interfaces'."}, "check_against_measurements": {"summary": "The barrier for holes was compared with five measured junctions (Schafranek et al., 2011; Treske et al., 2015; Baniecki et al., 2017; Kim et al., 2019; Hoffmann et al., 2026), which are too few for a verdict. Two of the five are photoemission values that their authors think 0.3 and 0.4 eV too small, and two more junctions were left out since laboratories disagree. Its mean error was 0.58 eV in a value, more than the measured values' mean size of 0.34 eV, and 0.43 eV in a change between two junctions, which beats predicting no change (0.73 eV) only through one of the five. Two barriers calculated as 1.1 eV were measured as 0.16 and 0.30 eV, and one calculated as −0.54 eV as 0.15 eV. HSE06, which hadn't been chosen beforehand, did better on the same five, with 0.37 eV in a value and 0.16 eV in a change. The barrier for electrons did worse than predicting no change, with a mean error of 1.2 eV on six junctions, whose values were derived from valence offsets and gaps, or from tunnelling fits that their authors call underestimates (Kim et al., 2017 and 2019; Cho et al., 2021). Alloys and the gaps are unchecked.", "properties": {"barrier for holes": {"bar": "missed, with too few cases, an error in a change of 0.43 eV, against a bar of 0.35 and 0.73 for predicting no change, and an error in a value of 0.58 eV, against a bar of 0.17", "least_change_taken_as_resolved": "0.75 eV"}}, "failed": {"barrier for electrons": "an error in a change of 0.83 eV, against a bar of 0.13 and 0.27 for predicting no change"}}, "warnings": "An alloy is one small ordered cell, the interfaces are undoped, and the atoms don't vibrate. Whether a layer could be grown, or would relax its strain, separate or take another structure, is untested. Each bulk layer keeps a centre of inversion, so a ferroelectric is calculated unpolarised. The superlattice's free planes can polarise. In five junctions with a titanate, barring their moves in the plane changed the r²SCAN line-up by up to 0.05 eV. Relaxed in the DFT code's r²SCAN, eleven alloys' lattice constants lay from 0.1% below to 0.8% above the interpolated ones, so an alloy's strains can be out by that much. Two B cations in equal amounts are in rock-salt order, whose gap may be far from a random alloy's. The layers share an AO plane at one interface and a BO₂ plane at the other, and the barriers are the mean of the two. Those planes leave no charge even where the cations' valences differ, so any electron gas is left out.", "definitions": "The barrier for electrons is the second layer's conduction edge less the first's, and that for holes is the first's valence edge less the second's. Of the four methods, the last is the result, and the only one that the check against measurements speaks of. The substrate only sets the lattice in the plane. Strain is positive under tension, against a lattice that in an alloy is interpolated linearly between calculated ones.", "barriers_from_the_first_layer_into_the_second_eV": {"r²SCAN": {"electrons": 1.317, "holes": 0.58}, "HSE06": {"electrons": 1.285, "holes": 0.851}, "dielectric-dependent hybrid": {"electrons": 1.363, "holes": 0.925}, "that hybrid with spin–orbit coupling": {"electrons": 1.379, "holes": 0.932}}, "calculated_alignment": "straddling (type I)", "layers": [{"material": "Ca₀.₅Pb₀.₅Sn₀.₇₅Ge₀.₂₅O₃", "is_an_ordered_model_of_an_alloy": true, "strains_along_the_cell_vectors_in_the_plane_percent": [-2.23, -2.23], "principal_strains_in_the_plane_percent": [-2.23, -2.23], "strain_along_the_growth_percent": 2.64, "mean_bonds_A": {"Sn–O": 2.048, "Ge–O": 1.914}, "mean_B_O_B_angles_degrees": {"in the plane": 153.6, "across the plane": 159.2}, "electronic_permittivity_r2scan": 4.73, "share_of_exact_exchange": 0.211, "orbitals_of_the_edges_r2scan": {"valence": {"O 2s": 0.007, "O 2p": 0.662, "Sn 5p": 0.008, "Pb 6s": 0.312, "Pb 6p": 0.006}, "conduction": {"O 2s": 0.155, "O 2p": 0.256, "Sn 5s": 0.391, "Ge 4s": 0.134, "Ca 4s": 0.016, "Pb 6s": 0.035, "Pb 6p": 0.01}}, "gap_eV": {"r²SCAN": 2.086, "HSE06": 2.747, "dielectric-dependent hybrid": 3.146, "that hybrid with spin–orbit coupling": 3.126}, "structure_before_relaxing_A": {"symbols": ["O", "O", "O", "O", "O", "O", "O", "O", "O", "O", "O", "O", "Sn", "Sn", "Sn", "Ge", "Ca", "Pb", "Ca", "Pb"], "cell": [[5.47, 0.0, 0.0], [0.0, 5.47, 0.0], [0.0, 0.0, 8.019992]], "positions": [[1.23075, 1.50425, -0.200513], [3.96575, 1.23075, 0.200513], [1.50425, 4.23925, -0.200513], [4.23925, 3.96575, 0.200513], [0.273482, 0.0, 2.004998], [2.461518, 2.735, 2.004998], [1.23075, 1.50425, 4.210509], [3.96575, 1.23075, 3.809483], [1.50425, 4.23925, 4.210509], [4.23925, 3.96575, 3.809483], [-0.273482, 0.0, 6.014994], [3.008482, 2.735, 6.014994], [0.0, 0.0, 0.0], [2.735, 2.735, 0.0], [0.0, 0.0, 4.009996], [2.735, 2.735, 4.009996], [2.735, 0.0, 2.004998], [0.0, 2.735, 2.004998], [2.735, 0.0, 6.014994], [0.0, 2.735, 6.014994]]}, "structure_after_relaxing_A": {"symbols": ["O", "O", "O", "O", "O", "O", "O", "O", "O", "O", "O", "O", "Sn", "Sn", "Sn", "Ge", "Ca", "Pb", "Ca", "Pb"], "cell": [[5.47, 0.0, 0.0], [0.0, 5.47, 0.0], [0.033073, 0.05293, 8.120876]], "positions": [[1.089028, 1.73261, 7.924299], [3.752603, 1.024441, 0.344515], [1.75047, 4.498488, 7.776361], [4.414045, 3.79032, 0.196577], [0.404164, -0.075501, 2.048073], [2.454747, 2.924342, 2.124446], [1.298121, 1.59644, 4.278867], [3.827772, 1.219151, 3.772256], [1.675301, 4.303778, 4.34862], [4.204952, 3.92649, 3.842009], [5.098909, 0.128431, 6.072803], [3.048326, 2.598588, 5.99643], [-0.0, -0.0, -0.0], [2.735, 2.735, -0.0], [0.016536, 0.026465, 4.060438], [2.751536, 2.761465, 4.060438], [2.75547, -0.160508, 2.144822], [-0.00721, 2.667282, 2.083941], [2.747603, 0.213437, 5.976054], [0.040283, 2.855647, 6.036935]]}}, {"material": "LaAlO₃", "is_an_ordered_model_of_an_alloy": false, "strains_along_the_cell_vectors_in_the_plane_percent": [2.0, 2.0], "principal_strains_in_the_plane_percent": [2.0, 2.0], "strain_along_the_growth_percent": -1.59, "mean_bonds_A": {"Al–O": 1.921}, "mean_B_O_B_angles_degrees": {"in the plane": 170.4, "across the plane": 165.6}, "electronic_permittivity_r2scan": 4.39, "share_of_exact_exchange": 0.228, "orbitals_of_the_edges_r2scan": {"valence": {"O 2p": 0.944, "La 5p": 0.006, "La 5d": 0.045}, "conduction": {"O 2s": 0.054, "O 2p": 0.027, "La 5d": 0.883, "La 4f": 0.034}}, "gap_eV": {"r²SCAN": 3.983, "HSE06": 4.882, "dielectric-dependent hybrid": 5.434, "that hybrid with spin–orbit coupling": 5.436}, "structure_before_relaxing_A": {"symbols": ["O", "O", "O", "O", "O", "O", "O", "O", "O", "O", "O", "O", "Al", "Al", "Al", "Al", "La", "La", "La", "La"], "cell": [[5.47, 0.0, 0.0], [0.0, 5.47, 0.0], [0.0, 0.0, 7.494637]], "positions": [[1.23075, 1.50425, -0.187376], [3.96575, 1.23075, 0.187376], [1.50425, 4.23925, -0.187376], [4.23925, 3.96575, 0.187376], [0.273485, 0.0, 1.873659], [2.461515, 2.735, 1.873659], [1.23075, 1.50425, 3.934695], [3.96575, 1.23075, 3.559942], [1.50425, 4.23925, 3.934695], [4.23925, 3.96575, 3.559942], [-0.273485, 0.0, 5.620978], [3.008485, 2.735, 5.620978], [0.0, 0.0, 0.0], [2.735, 2.735, 0.0], [0.0, 0.0, 3.747319], [2.735, 2.735, 3.747319], [2.735, 0.0, 1.873659], [0.0, 2.735, 1.873659], [2.735, 0.0, 5.620978], [0.0, 2.735, 5.620978]]}, "structure_after_relaxing_A": {"symbols": ["O", "O", "O", "O", "O", "O", "O", "O", "O", "O", "O", "O", "Al", "Al", "Al", "Al", "La", "La", "La", "La"], "cell": [[5.47, 0.0, 0.0], [0.0, 5.47, 0.0], [0.0, 0.0, 7.463048]], "positions": [[1.367182, 1.367829, 7.299823], [4.102182, 1.367171, 0.163225], [1.367818, 4.102829, 7.299823], [4.102818, 4.102171, 0.163225], [0.235842, 4.9e-05, 1.865762], [2.499158, 2.735049, 1.865762], [1.367182, 1.367829, 3.894749], [4.102182, 1.367171, 3.568299], [1.367818, 4.102829, 3.894749], [4.102818, 4.102171, 3.568299], [5.234158, -4.9e-05, 5.597286], [2.970842, 2.734951, 5.597286], [0.0, -0.0, 0.0], [2.735, 2.735, 0.0], [0.0, -0.0, 3.731524], [2.735, 2.735, 3.731524], [2.733372, -0.000215, 1.865762], [0.001628, 2.734785, 1.865762], [2.736628, 0.000215, 5.597286], [-0.001628, 2.735215, 5.597286]]}}], "superlattice": {"thicknesses_A": {"Ca₀.₅Pb₀.₅Sn₀.₇₅Ge₀.₂₅O₃": 22.3, "LaAlO₃": 24.3}, "atoms_held": [1, 3, 6, 8, 11, 14, 17, 20, 23, 26, 29, 31, 34, 36, 39, 42, 45, 48, 51, 53, 56, 59, 63, 66, 70, 73, 76, 79, 82, 85, 89, 92, 95, 98, 102, 105, 108, 111, 115, 118], "structure_before_relaxing_A": {"symbols": ["O", "O", "O", "O", "O", "O", "O", "O", "O", "O", "O", "O", "O", "O", "O", "O", "O", "O", "O", "O", "O", "O", "O", "O", "O", "O", "O", "O", "O", "O", "O", "O", "O", "Sn", "Sn", "Sn", "Sn", "Sn", "Sn", "Sn", "Sn", "Ge", "Ge", "Ge", "Ca", "Ca", "Ca", "Pb", "Pb", "Pb", "Ca", "Ca", "Pb", "Pb", "Pb", "O", "O", "O", "O", "O", "O", "O", "O", "O", "O", "O", "O", "O", "O", "O", "O", "O", "O", "O", "O", "O", "O", "O", "O", "O", "O", "O", "O", "O", "O", "O", "O", "O", "O", "O", "O", "O", "O", "O", "Al", "Al", "Al", "Al", "Al", "Al", "Al", "Al", "Al", "Al", "Al", "Al", "Al", "La", "La", "La", "La", "La", "La", "La", "La", "La", "La", "La", "La", "La"], "cell": [[5.47, 0.0, 0.0], [0.0, 5.47, 0.0], [0.090951, 0.145558, 46.587315]], "positions": [[1.146906, 1.825238, 46.390738], [1.089028, 1.73261, 7.924299], [1.122101, 1.78554, 16.045175], [3.785676, 1.077371, 8.465391], [3.818749, 1.130301, 16.586267], [1.808348, 4.591116, 46.2428], [1.75047, 4.498488, 7.776361], [1.783543, 4.551418, 15.897237], [4.447118, 3.84325, 8.317453], [4.480191, 3.89618, 16.438329], [0.404164, 5.394499, 2.048073], [0.437237, 5.447429, 10.168949], [0.47031, 5.500359, 18.289825], [2.454747, 2.924342, 2.124446], [2.48782, 2.977272, 10.245322], [2.520893, 3.030202, 18.366198], [1.298121, 1.59644, 4.278867], [1.331194, 1.64937, 12.399743], [1.364267, 1.7023, 20.520619], [3.827772, 1.219151, 3.772256], [3.860845, 1.272081, 11.893132], [3.893918, 1.325011, 20.014008], [1.675301, 4.303778, 4.34862], [1.708374, 4.356708, 12.469496], [1.741447, 4.409638, 20.590372], [4.204952, 3.92649, 3.842009], [4.238025, 3.97942, 11.962885], [4.271098, 4.03235, 20.083761], [5.098909, 0.128431, 6.072803], [5.131982, 0.181361, 14.193679], [3.048326, 2.598588, 5.99643], [3.081399, 2.651518, 14.117306], [3.114472, 2.704448, 22.238182], [0.0, 0.0, 0.0], [0.033073, 0.05293, 8.120876], [0.066146, 0.10586, 16.241752], [2.768073, 2.78793, 8.120876], [2.801146, 2.84086, 16.241752], [0.016536, 0.026465, 4.060438], [0.049609, 0.079395, 12.181314], [0.082682, 0.132325, 20.30219], [2.751536, 2.761465, 4.060438], [2.784609, 2.814395, 12.181314], [2.817682, 2.867325, 20.30219], [2.75547, 5.309492, 2.144822], [2.788543, 5.362422, 10.265698], [2.821616, 5.415352, 18.386574], [5.46279, 2.667282, 2.083941], [0.025863, 2.720212, 10.204817], [0.058936, 2.773142, 18.325693], [2.747603, 0.213437, 5.976054], [2.780676, 0.266367, 14.09693], [0.040283, 2.855647, 6.036935], [0.073356, 2.908577, 14.157811], [0.106429, 2.961507, 22.278687], [1.458133, 1.513386, 24.034946], [1.458133, 1.513386, 31.497994], [1.458133, 1.513386, 38.961042], [4.193133, 1.512728, 24.361396], [4.193133, 1.512728, 31.824444], [4.193133, 1.512728, 39.287492], [4.102182, 1.367171, 0.163225], [1.458769, 4.248386, 24.034946], [1.458769, 4.248386, 31.497994], [1.458769, 4.248386, 38.961042], [4.193769, 4.247729, 24.361396], [4.193769, 4.247728, 31.824444], [4.193769, 4.247728, 39.287492], [4.102818, 4.102171, 0.163225], [0.326793, 0.145607, 26.063933], [0.326793, 0.145607, 33.526981], [0.326793, 0.145607, 40.990029], [2.590109, 2.880606, 26.063933], [2.590109, 2.880606, 33.526981], [2.590109, 2.880606, 40.990029], [1.458133, 1.513386, 28.09292], [1.458133, 1.513386, 35.555968], [1.458133, 1.513386, 43.019016], [4.193133, 1.512728, 27.76647], [4.193133, 1.512728, 35.229518], [4.193133, 1.512728, 42.692566], [1.458769, 4.248386, 28.09292], [1.458769, 4.248386, 35.555968], [1.458769, 4.248386, 43.019016], [4.193769, 4.247728, 27.76647], [4.193769, 4.247728, 35.229518], [4.193769, 4.247728, 42.692566], [5.325109, 0.145508, 22.332409], [5.325109, 0.145508, 29.795457], [5.325109, 0.145508, 37.258505], [5.325109, 0.145508, 44.721553], [3.061793, 2.880509, 29.795457], [3.061793, 2.880508, 37.258505], [3.061793, 2.880508, 44.721553], [0.090951, 0.145558, 24.198171], [0.090951, 0.145558, 31.661219], [0.090951, 0.145558, 39.124267], [2.825951, 2.880557, 24.198171], [2.825951, 2.880557, 31.661219], [2.825951, 2.880557, 39.124267], [2.735, 2.735, -0.0], [0.090951, 0.145558, 27.929695], [0.090951, 0.145558, 35.392743], [0.090951, 0.145558, 42.855791], [2.825951, 2.880557, 27.929695], [2.825951, 2.880557, 35.392743], [2.825951, 2.880557, 42.855791], [2.824323, 0.145343, 26.063933], [2.824323, 0.145343, 33.526981], [2.824323, 0.145343, 40.990029], [0.092579, 2.880342, 26.063933], [0.092579, 2.880342, 33.526981], [0.092579, 2.880342, 40.990029], [2.827579, 0.145773, 22.332409], [2.827579, 0.145773, 29.795457], [2.827579, 0.145773, 37.258505], [2.827579, 0.145773, 44.721553], [0.089323, 2.880772, 29.795457], [0.089323, 2.880772, 37.258505], [0.089323, 2.880772, 44.721553]]}, "structure_after_relaxing_A": {"symbols": ["O", "O", "O", "O", "O", "O", "O", "O", "O", "O", "O", "O", "O", "O", "O", "O", "O", "O", "O", "O", "O", "O", "O", "O", "O", "O", "O", "O", "O", "O", "O", "O", "O", "Sn", "Sn", "Sn", "Sn", "Sn", "Sn", "Sn", "Sn", "Ge", "Ge", "Ge", "Ca", "Ca", "Ca", "Pb", "Pb", "Pb", "Ca", "Ca", "Pb", "Pb", "Pb", "O", "O", "O", "O", "O", "O", "O", "O", "O", "O", "O", "O", "O", "O", "O", "O", "O", "O", "O", "O", "O", "O", "O", "O", "O", "O", "O", "O", "O", "O", "O", "O", "O", "O", "O", "O", "O", "O", "O", "Al", "Al", "Al", "Al", "Al", "Al", "Al", "Al", "Al", "Al", "Al", "Al", "Al", "La", "La", "La", "La", "La", "La", "La", "La", "La", "La", "La", "La", "La"], "cell": [[5.47, 0.0, 0.0], [0.0, 5.47, 0.0], [0.090951, 0.145558, 46.587315]], "positions": [[1.337671, 1.706718, 46.417663], [1.089028, 1.73261, 7.924299], [1.117726, 1.789528, 16.057181], [3.785676, 1.077371, 8.465391], [3.816362, 1.123295, 16.582912], [1.648364, 4.332897, 46.405322], [1.75047, 4.498488, 7.776361], [1.787488, 4.551993, 15.904356], [4.447118, 3.84325, 8.317453], [4.485692, 3.889976, 16.44077], [0.413663, 5.393545, 2.11219], [0.437237, 5.447429, 10.168949], [0.459371, 5.49868, 18.281718], [2.467529, 2.878767, 2.113843], [2.48782, 2.977272, 10.245322], [2.536429, 3.00911, 18.363977], [1.269226, 1.613224, 4.274767], [1.331194, 1.64937, 12.399743], [1.3771, 1.683363, 20.507308], [3.82104, 1.194833, 3.767344], [3.860845, 1.272081, 11.893132], [3.8893, 1.306159, 20.077892], [1.68865, 4.30872, 4.341651], [1.708374, 4.356708, 12.469496], [1.727246, 4.396411, 20.530488], [4.222201, 3.902202, 3.82917], [4.238025, 3.97942, 11.962885], [4.256758, 4.039988, 20.105042], [5.089419, 0.132052, 6.086691], [5.131982, 0.181361, 14.193679], [3.04741, 2.589393, 5.993439], [3.081399, 2.651518, 14.117306], [3.031354, 2.817653, 22.226368], [-0.011349, -0.006685, 0.148644], [0.033073, 0.05293, 8.120876], [0.065081, 0.104372, 16.236919], [2.768073, 2.78793, 8.120876], [2.804673, 2.83729, 16.240673], [0.012809, 0.018653, 4.095896], [0.049609, 0.079395, 12.181314], [0.087291, 0.123139, 20.290584], [2.744327, 2.745396, 4.020771], [2.784609, 2.814395, 12.181314], [2.815363, 2.857022, 20.310188], [2.768364, 5.267886, 2.118764], [2.788543, 5.362422, 10.265698], [2.820658, 5.411746, 18.387343], [5.462726, 2.680517, 2.074192], [0.025863, 2.720212, 10.204817], [0.070969, 2.77884, 18.334935], [2.741754, 0.217703, 5.977382], [2.780676, 0.266367, 14.09693], [0.033112, 2.851253, 6.037419], [0.073356, 2.908577, 14.157811], [0.109814, 2.888377, 22.407718], [1.499629, 1.486517, 24.079945], [1.458133, 1.513386, 31.497994], [1.456734, 1.51773, 38.969016], [4.193099, 1.523184, 24.366328], [4.193133, 1.512728, 31.824444], [4.192658, 1.513656, 39.293142], [3.793235, 1.146388, 0.326101], [1.488653, 4.277327, 24.064569], [1.458769, 4.248386, 31.497994], [1.461496, 4.25178, 38.949765], [4.163728, 4.281353, 24.337623], [4.193769, 4.247728, 31.824444], [4.195806, 4.248796, 39.280513], [4.207992, 3.861597, 0.187675], [0.3036, 0.136339, 26.068254], [0.326793, 0.145607, 33.526981], [0.333202, 0.120781, 40.978728], [2.603012, 2.895876, 26.066882], [2.590109, 2.880606, 33.526981], [2.586988, 2.905919, 40.990832], [1.460782, 1.513743, 28.083046], [1.458133, 1.513386, 35.555968], [1.480239, 1.492419, 42.996555], [4.200021, 1.52404, 27.771943], [4.193133, 1.512728, 35.229518], [4.226075, 1.543717, 42.650386], [1.455676, 4.250408, 28.094609], [1.458769, 4.248386, 35.555968], [1.436173, 4.232734, 43.041735], [4.192938, 4.252839, 27.780519], [4.193769, 4.247728, 35.229518], [4.171613, 4.278738, 42.702566], [5.316171, 0.173393, 22.313307], [5.327005, 0.151888, 29.797933], [5.325109, 0.145508, 37.258505], [5.297091, 0.184748, 44.689417], [3.057949, 2.879118, 29.797236], [3.061793, 2.880508, 37.258505], [3.094247, 2.803271, 44.739762], [0.093883, 0.152508, 24.212009], [0.090951, 0.145558, 31.661219], [0.092608, 0.145873, 39.117189], [2.828284, 2.894215, 24.194143], [2.825951, 2.880557, 31.661219], [2.826158, 2.886276, 39.122923], [2.725275, 2.703432, 0.148475], [0.085803, 0.148525, 27.932852], [0.090951, 0.145558, 35.392743], [0.090489, 0.158983, 42.82157], [2.828493, 2.886123, 27.930091], [2.825951, 2.880557, 35.392743], [2.832064, 2.883192, 42.864549], [2.816714, 0.154079, 26.072448], [2.824323, 0.145343, 33.526981], [2.827788, 0.151923, 40.984988], [0.091872, 2.89094, 26.053447], [0.092579, 2.880342, 33.526981], [0.096167, 2.893277, 40.977281], [2.826807, 0.189538, 22.379728], [2.826195, 0.147398, 29.794889], [2.827579, 0.145773, 37.258505], [2.814617, 0.189613, 44.730317], [0.087968, 2.880856, 29.789842], [0.089323, 2.880772, 37.258505], [0.081757, 2.918498, 44.697875]]}}, "run_times": ["r²SCAN relaxation of a strained layer in the DFT code, 4 runs (20 atoms): 17 to 94 s each on 16 vCPUs (AMD EPYC, Intel Xeon).", "r²SCAN bands and permittivity of a strained layer in the DFT code, 2 runs (20 atoms): 84 to 193 s each on 16 vCPUs (Intel Xeon).", "r²SCAN, HSE06, dielectric-dependent hybrid and spin–orbit levels of a strained layer in the DFT code, 2 runs (20 atoms): 85 to 336 s each on 16 vCPUs (AMD EPYC, Intel Xeon).", "r²SCAN relaxation of the superlattice (120 atoms): 307 s on 16 vCPUs (Intel Xeon)."]}